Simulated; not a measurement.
{"formula": "CrAu7", "space_group": "Fm-3m", "property": "magnetic ground state among collinear orders", "method": {"name": "r²SCAN", "program": "dft", "known_error": "On metals of V to Ni other than oxides and halides in our tests, it told rightly whether a magnet has a net moment or is an antiferromagnet in 82 of 96, made strong magnets' net moments 14% too large on average, and gave moments to 13 of 22 that have no magnetic order. Its competing phases and elements may have used any of our builds. Put on one zero, their energies agreed within 0.13 meV per atom in nine of ten, but about one magnetic run in fifty ended in another state."}, "notes": ["The moments are spins alone, and a site's is that within a sphere whose radius is about 0.4 of its atom's shortest bond.", "A label such as Au2 counts that element's sites, in the structure's order.", "The values with spin–orbit coupling rest on a further run, with no atom moved and the spins started along c. All the others leave it out.", "Moments that are too large can reverse the polarisation's sign, as they do in iron.", "r²SCAN puts the magnetic metals Cr, Fe and Co too low in energy beside many of their compounds, so one that has been made can seem unstable, most of all where that element is among its competing phases.", "In our tests r²SCAN made most magnetic metals' net moments too large, a few by over half. A weak moment can be several times too large, and even a large one may not be real."], "caution": "Some of these results are doubtful; see the notes after them.", "structure": {"cell": {"a": 8.215}, "sites": [["Cr", "4a", 0, 0, 0], ["Au", "4b", 0.5, 0.5, 0.5], ["Au", "24d", 0, 0.25, 0.25]], "relaxed_in": "r²SCAN", "starting_structure": "a calculated one from the Alexandria database"}, "values": {"magnetic_order": "ferromagnetic", "kind_of_order_is_decided_in_this_method": true, "net_moment_μB_per_formula_unit": 4.51, "magnetisation_T": 0.38, "site_moments_μB": {"Cr": 3.93, "Au2": 0.05}, "spin_polarisation_at_fermi_level_percent": -23, "with_spin_orbit": {"sizes_of_spin_moments_μB": {"Cr": 3.84}, "net_spin_moment_μB_per_formula_unit": 4.04}, "without_it_on_the_same_k_points": {"sizes_of_spin_moments_μB": {"Cr": 3.87}, "net_spin_moment_μB_per_formula_unit": 4.09}, "list_of_orders": [{"order": "parallel spins", "energy_meV_per_magnetic_atom": 0}, {"order": "spins opposed in 1/4 of the Cr–Cr pairs at 5.81 Å", "energy_meV_per_magnetic_atom": 39}, {"order": "spins opposed in half of the Cr–Cr pairs at 5.81 Å", "energy_meV_per_magnetic_atom": 50}, {"order": "spins opposed in 2/3 of the Cr–Cr pairs at 5.81 Å", "energy_meV_per_magnetic_atom": 98}]}, "ground_state": {"method": "r²SCAN", "program": "dft", "energy_above_hull_meV_per_atom": 29}, "notes_on_the_results": {"notes": ["By their coarse meshes of k-points, the list's energies can be several meV off.", "The polarisation is averaged over about 0.1 eV, and is negative since it favours the minority spin.", "This is the lowest state found from four collinear starts. The list's distances and energies, per Cr, are from rougher runs with fewer k-points, on the structure relaxed from parallel spins. With the two compared states relaxed and with the full k-points, the best other state of short period (spins opposed in half of the pairs at 5.81 Å) lies 48 meV per Cr higher. An order that turns over less often, as with two layers up and two down, or unevenly, as with one spin in four, lies closer to parallel spins, at +39 meV per Cr in the rougher runs, but isn't counted as the best other state."]}}